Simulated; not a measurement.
{"fragment": "H2", "formula": "H2", "covered_by": "I*, 9 in the cell, or 6.4 a nm²", "face": "Al₃Ti(110)", "about": "Part of a network of reactions for the thermal atomic layer deposition of Al3Ti on itself. The slab was cut from the crystal at rev-vdW-DF2's lattice (a = 3.833, c = 8.610 Å), and is 8.1 Å thick, with its lowest 57% of atoms held and Al outermost. In rev-vdW-DF2 it had the lowest surface energy of 23 endings of 9 low-index faces that aren't polar, each in its smallest cell, at chemical potentials midway between those of the film's equilibria with its two neighbouring solids. In rev-vdW-DF2's tests of this slab with Cl, CO and an adatom, a finer k-mesh than the energies' moved an energy of adsorption by up to 0.03 eV (1.9%), a wider cell (where the site was the same) by 0.007 eV (0.5%), and more held layers by 0.07 eV (4.5%), where the percentages are of those energies' mean size.", "method": "Plane-wave PAW DFT in our DFT code. rev-vdW-DF2 made the structures and vibrations, from starts that learned potentials proposed, and r²SCAN+rVV10, optB88-vdW and RPBE are single points on those structures. optB88-vdW is close kin to rev-vdW-DF2, so their agreement shows little. RPBE has no dispersion, so it binds large fragments too weakly, to the slab and to each other. A star marks what is adsorbed. Energies are electronic, with no zero-point energy unless they say so. PET-MAD ran with D3 dispersion. The slab is Al66Ti18, with its lowest 48 atoms held, in a cell of 1.40 nm² by 30 Å, with a dipole correction. Its k-mesh is 2×2 shifted for structures and 3×3 shifted for energies, which are extrapolated from a Gaussian smearing of 0.2 eV. Each energy had a search for lower electronic states. rev-vdW-DF2's also tested for a magnet, and the other methods have spin only where it found one. In a bond or a structure the slab's atoms are marked (s) and the layer's (l), and z is from the slab's highest atom under the layer alone. Atoms count as bonded within 1.22 times the sum of their covalent radii plus 0.1 Å, and hollows of different stacking aren't told apart. Wavenumbers are with the slab held still, so by the reduced mass the stretch of a bond to one of its atoms is too low, by up to about half where that atom is much the lighter. The layer is held still too, so the stretch of a heavy atom's bond to one of its light atoms can be several times too low. The layer's copies are spectators, and whatever the equation names is added to them. Every structure has that same count, which stay whole on the slab but are arranged anew, and its energy is taken against the layer alone, as its own search arranged it, which needn't be the lowest way. What is added can squeeze the spectators into the rest of a small cell, which can cost more than on a wide face at this coverage. Only a metal atom that is added, bare or in a complex, may bond to spectators, and not if one of its ligands is their like. Any other bond to one counts as another species, and so as another step. Whether such a layer would form, or last at a process's temperature, isn't tested here.", "the_layer_alone_in_rev-vdW-DF2": {"copies_by_their_bonds": {"I to 1 Al": 3, "I to 1 Al and 1 Ti": 2, "I to 2 Al and 1 Ti": 2, "I to 2 Al": 2}}, "known_errors": ["Against 9 binding energies of H, O and small molecules on Ru, Rh and Ir, derived from measurements, the mean absolute error was 0.33 eV (29% of the mean size) in rev-vdW-DF2, 0.49 (43%) in r²SCAN+rVV10, 0.33 (29%) in optB88-vdW and 0.29 (25%) in RPBE. In rev-vdW-DF2, all of them were too strong. RPBE's error is mostly that of NH₃ and two alkanes, which it binds too weakly or not at all. In rev-vdW-DF2, 7 differences between them of over 0.2 eV (0.61 on average) were 25% off, and 100% had the right sign. So rev-vdW-DF2 missed our pass mark (0.2 eV and 25%, with differences under 50% off and 85% right in sign). Trends between faces are barely tested. No measured case had a halogen, a precursor or a large ligand, or was on Mo or a compound.", "That check is of clean faces. Among spectators only two values were checked, water's binding among O on Ru and CO's barrier to burning among O on Rh (with 0.44 of a layer, against the measured 0.5), and the mean absolute error was 0.18 eV (20% of the mean size) in rev-vdW-DF2, 0.33 (37%) in r²SCAN+rVV10, 0.18 (21%) in optB88-vdW and 0.27 (30%) in RPBE. These are too few for a pass.", "A lower arrangement may exist. A fragment that is no step's reactant has seldom had such a start.", "Of 161 random states and tops on covered faces, a search twice as long from another seed found one lower by over 0.1 eV for 29 (18%), by 1.12 eV at most, and only a higher one for 25. It found one for 1 of the 2 that had none.", "In 14 random cases with no spin in the narrower cells, VASP's r²SCAN+rVV10 gave the saddles' heights over their two ends within 0.008 eV of this program's on average (1.0% of their mean size), and 0.04 eV at worst."], "search": "The learned potential PET-MAD relaxed 56 starts, and then 32 changes to the lowest. The starts brought the free molecule down onto the layer or into a hole in it, or took its poses from the clean face, so a lower form may lie behind a barrier. Some were set aside, as it left the surface (2 starts). Another learned potential relaxed the lowest again. DFT relaxed 5 of the proposed structures.", "reaction": "H2(g) → H2*", "its_energy_eV": {"covered": {"rev-vdW-DF2": -0.06, "r²SCAN+rVV10": -0.05, "optB88-vdW": -0.07, "RPBE": 0.01, "range": "0.08 eV, of values near zero (0.02 eV without RPBE)", "signs": "too near zero to tell"}, "clean": {"rev-vdW-DF2": -0.05, "r²SCAN+rVV10": -0.05, "optB88-vdW": -0.06, "RPBE": 0.01}}, "rise_from_the_clean_face_eV": {"rev-vdW-DF2": 0.0, "r²SCAN+rVV10": 0.0, "optB88-vdW": -0.01, "RPBE": 0.0, "range": "0.01 eV, of values near zero (0.01 eV without RPBE)", "signs": "too near zero to tell"}, "in_rev-vdW-DF2": {"bonded": "it lies clear of the slab", "bonded_on_the_clean_face": "no bond to the slab", "bonds_to_the_slab_Å": "none, and the nearest contact is 5.17 Å", "own_bonds_Å": {"H1–H2": 0.75}, "bader_charge_e": -0.01, "bader_charges_e": {"H1": -0.01, "H2": -0.0}, "work_function_eV": {"the_layer_alone": 5.03, "with_it": 5.03}, "wavenumbers_cm-1": "40 82 130 133 163 4276", "to_the_nearest_spectators_Å": ["H2–I(l) 3.68", "H2–I(l) 3.70", "H2–I(l) 3.77"], "structure_Å": "H1 0.00 0.00 4.86; H2 -0.12 -0.64 4.48; I(l) 2.23 -1.40 1.76; I(l) -2.46 0.10 1.72; I(l) -1.14 -3.65 2.46"}, "run_times": ["a search for a fragment's layers with the learned potential PET-MAD (102 atoms): 2,331 s on 16 vCPUs (AMD EPYC).", "anneals by molecular dynamics, and relaxations with a learned potential, and not DFT (93 atoms): 126 s on one shared H100.", "relaxations with a learned potential, and not DFT, 2 runs (93 to 95 atoms): 2 to 3 s each on one shared H100.", "rev-vdW-DF2 relaxation of a slab in our DFT code, 10 runs (93 to 95 atoms): 74 to 377 s each on 16 vCPUs (AMD EPYC, Intel Xeon).", "rev-vdW-DF2 single point on a slab in our DFT code, with a search for lower electronic states, 4 runs (93 to 95 atoms): 39 to 720 s each on 16 vCPUs (AMD EPYC, Intel Xeon).", "a search for a fragment's poses with the learned potential PET-MAD (86 atoms): 191 s on 16 vCPUs (Intel Xeon).", "a search for a fragment's poses among spectators with the learned potential PET-MAD (95 atoms): 217 s on 16 vCPUs (Intel Xeon).", "r²SCAN+rVV10 single point on a slab in our DFT code, with a search for lower electronic states, 2 runs (93 to 95 atoms): 134 to 158 s each on 16 vCPUs (AMD EPYC).", "optB88-vdW single point on a slab in our DFT code, with a search for lower electronic states, 2 runs (93 to 95 atoms): 44 to 61 s each on 16 vCPUs (AMD EPYC).", "RPBE single point on a slab in our DFT code, with a search for lower electronic states, 2 runs (93 to 95 atoms): 49 to 75 s each on 16 vCPUs (AMD EPYC, Intel Xeon).", "rev-vdW-DF2 force constants of an adsorbate by finite differences in our DFT code (95 atoms): 178 s on 16 vCPUs (AMD EPYC)."]}